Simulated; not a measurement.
{"formula": "Co2Pd2Pt5", "space_group": "P-1", "property": "orbital make-up of the electronic states", "method": {"name": "r²SCAN, with Löwdin's projections of the states", "program": "our DFT code", "known_error": "In our tests on 61 crystals, our DFT code and VASP agreed within 0.05 eV on a centre and 1 point on a share nine times in ten, but another choice of orbitals often changes a share by 10 to 60% of itself, and typically moves a centre by 0.1 eV, or by 0.3 for an early metal's d and 0.7 for a metal's p."}, "notes": ["Our DFT code projects the states on free atoms' orbitals, made orthogonal by Löwdin's method, and our own script averages over energy, so counts and shares are approximate.", "A shell's centre is the mean energy of the middle 80% of its filled states, over all its element's atoms, and its marks are the means around their 10% and 90% points. Its count includes its share of the bonds, so a formally empty shell has one too.", "Energies are from the Fermi level, and states are counted down to −12 eV. A shell may have gaps between its marks, so its centre is a mean and needn't be a level. Weight in a distant band can pull a mark far out, and the centre too.", "Densities of states are of both spins, and are converged to about 5%, except beside narrow peaks and in dips. Those at the Fermi level are averaged over about 0.1 eV, so beside a steep edge they take in its tail.", "The rest of the states lies in shells that aren't named, such as most elements' outer s, or in no orbital, as between the atoms. Most metals' empty p shells aren't projected on, so their neighbours' counts and shares take in part of that weight.", "These states are calculated without spin–orbit coupling, which would split Pt 5d.", "The remaining notes are on the crystal's structure and ground state.", "r²SCAN puts the magnetic metals Cr, Fe and Co too low in energy beside many of their compounds, so one that has been made can seem unstable, most of all where that element is among its competing phases.", "r²SCAN can give a metal moments that are too large, or that the real one lacks, and can choose the wrong order."], "structure": {"cell": {"a": 4.743, "b": 4.743, "c": 7.224, "alpha": 109.45, "beta": 89.59, "gamma": 119.9}, "sites": [["Co", "2i", 0.11, 0.8936, 0.3394], ["Pd", "2i", 0.3292, 0.6653, 0.0013], ["Pt", "1a", 0, 0, 0], ["Pt", "2i", 0.2173, 0.7821, 0.6623], ["Pt", "2i", 0.4541, 0.565, 0.3379]], "relaxed_in": "r²SCAN", "starting_structure": "a calculated one from the Alexandria database"}, "values": {"filled_shells": {"Co 3d": {"electrons_per_atom": 7.6, "centre_eV": -2.83, "lower_mark_eV": -5.1, "upper_mark_eV": -0.7}, "Pd 4d": {"electrons_per_atom": 9.3, "centre_eV": -3.01, "lower_mark_eV": -5.5, "upper_mark_eV": -0.8}, "Pt 5d": {"electrons_per_atom": 9.0, "centre_eV": -3.41, "lower_mark_eV": -5.9, "upper_mark_eV": -0.8}}, "states_at_the_fermi_level_per_eV_per_atom": 0.83, "mean_states_per_eV_per_atom_in_ranges_from_the_fermi_level": {"−1.5 to 0 eV": 1.32, "−0.3 to 0 eV": 1.07, "0 to 0.3 eV": 0.74, "0 to 1.5 eV": 0.71}, "shares_at_the_fermi_level_percent": {"Pt 5d": 46, "Co 3d": 25, "Pd 4d": 20, "the rest": 9}, "states_at_the_fermi_level_per_eV_per_atom_of_its_element": {"Co 3d": 0.92, "Pd 4d": 0.73, "Pt 5d": 0.69}}, "ground_state": {"method": "r²SCAN", "program": "our DFT code", "energy_above_hull_meV_per_atom": 55, "magnetic_order": "ferromagnetic"}, "notes_on_the_results": {"notes": ["Within 1.5 eV of the Fermi level the density of states, per eV and atom and averaged over about 0.1 eV, is highest (1.55) at the lower end of that range. Within 1.5 eV of the Fermi level it is lowest (0.33) at the upper end of that range."]}, "run_times": {"this_property": ["Our DFT code, r²SCAN single point with density of states, with its SCF unconverged (9 atoms, 486 k-points, 2,560-point k-mesh for the density of states, spin-polarised): 3.7 min on 16 vCPUs (AMD EPYC).", "Our DFT code, r²SCAN single point with density of states (9 atoms, 486 k-points, 2,560-point k-mesh for the density of states, spin-polarised): 6.4 min on 32 vCPUs (AMD EPYC).", "Together these used 4.4 vCPU-hours."]}}